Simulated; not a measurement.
{"formula": "NiSnF4", "space_group": "C2", "property": "band gap", "method": {"name": "HSE06, without phonons or spin–orbit coupling, but for the values that name the coupling", "program": "dft", "known_error": "In our tests on 44 magnetic insulators of 3d metals, HSE06 missed the measured gap, mostly an edge of absorption, by 0.7 eV on average, and was usually too wide."}, "notes": ["The least direct gap is taken within one spin.", "HSE06's band edges were sought on its k-mesh, at points where the ground state's bands lie at or near their edges, and where its own levels pointed to a narrower gap. So a place that symmetry doesn't fix is usually taken from those bands, and is only rough.", "Excitations within a partly filled d shell can absorb light far below this gap.", "That is with the moments along c, and is only an estimate, since a magnet's band edges may be other states in the two methods.", "Coordinates of k are in the reciprocal axes of the conventional cell.", "The remaining notes are on the crystal's structure and ground state.", "r²SCAN+U+rVV10 can choose the wrong magnetic order, or give one to a crystal that really has none."], "caution": "The crystal's structure or ground state is in some doubt; see the notes after the results.", "structure": {"cell": {"a": 13.128, "b": 5.446, "c": 4.887, "beta": 109.1}, "sites": [["Ni", "2a", 0, 0, 0], ["Ni", "2b", 0, 0.4713, 0.5], ["Sn", "4c", 0.2127, 0.6195, 0.237], ["F", "4c", 0.057, 0.7301, 0.2949], ["F", "4c", 0.0661, 0.2432, 0.2983], ["F", "4c", 0.1403, 0.455, 0.8318], ["F", "4c", 0.1515, 0.9372, 0.9743]], "relaxed_in": "r²SCAN+U+rVV10 (U = 2.4 eV on Ni)", "starting_structure": "a calculated one from the Alexandria database"}, "values": {"band_gap_eV": 4.06, "gap_type": "indirect, but nearly direct", "valence_top_at": "zone-boundary point k = (1, 0, 0)", "conduction_bottom_at": "near k = (0.02, 0.31, −0.49)", "least_direct_gap_eV": 4.08, "least_direct_gap_at": "zone-boundary point k = (1, 0, 0)", "band_gap_with_spin_orbit_eV": 4.04, "sizes_of_the_largest_moments_within_atomic_spheres_μB": {"Ni": 1.75}}, "ground_state": {"method": "r²SCAN+U+rVV10", "program": "dft", "energy_above_hull_meV_per_atom": 47, "band_gap_eV": 3.35, "band_gap_with_spin_orbit_eV": 3.33, "magnetic_order": "ferrimagnetic"}, "notes_on_the_results": {"notes": ["Both edges belong to the spin of the negative moments.", "The gap with spin–orbit coupling is HSE06's, less the 0.02 eV that the coupling takes from the gap in r²SCAN+U+rVV10 on this structure.", "The remaining notes are on the crystal's structure and ground state.", "Another structure of this formula, one from Alexandria in space group P-1, lies 31 meV per atom below the crystal.", "Its opposed Ni moments are equal, as in an antiferromagnet, and it counts as ferrimagnetic only because no symmetry relates their sites."]}, "run_times": {"this_property": ["HSE06 single point with band energies (12 atoms, 32 k-points, bands at 3 k-points, spin-polarised): 29 s on 16 vCPUs (AMD EPYC)."]}}